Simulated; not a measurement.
{"formula": "C13H14ClNO7S", "space_group": "P-1", "property": "orbital make-up of the electronic states", "method": {"name": "r²SCAN+rVV10, with Löwdin's projections of the states", "program": "our DFT code", "known_error": "In our tests on 61 crystals, our DFT code and VASP agreed within 0.05 eV on a centre and 1 point on a share nine times in ten, but another choice of orbitals often changes a share by 10 to 60% of itself, and typically moves a centre by 0.1 eV, or by 0.3 for an early metal's d and 0.7 for a metal's p."}, "notes": ["Our DFT code projects the states on free atoms' orbitals, made orthogonal by Löwdin's method, and our own script averages over energy, so counts and shares are approximate.", "A shell's centre is the mean energy of the middle 80% of its filled states, over all its element's atoms, and its marks are the means around their 10% and 90% points. Its count includes its share of the bonds, so a formally empty shell has one too.", "Energies are from the valence-band top, and states are counted down to −12 eV. A shell may have gaps between its marks, so its centre is a mean and needn't be a level. Weight in a distant band can pull a mark far out, and the centre too.", "The shares of the highest filled and the lowest empty state are means over any states that are degenerate with them. Those within 0.3 eV can differ, since a flatter band nearby can outweigh that state.", "The rest of the states lies in shells that aren't named, such as most elements' outer s, or in no orbital, as between the atoms.", "The remaining notes are on the crystal's structure and ground state.", "In a crystal of molecules, the gap in r²SCAN+rVV10 was typically 35 to 45% narrower than by G₀W₀ in our tests."], "caution": "Some of these results are doubtful; see the notes after them.", "values": {"filled_shells": {"C 2p": {"electrons_per_atom": 2.6, "centre_eV": -4.76, "lower_mark_eV": -8.8, "upper_mark_eV": -1.1}, "H 1s": {"electrons_per_atom": 0.7, "centre_eV": -5.04, "lower_mark_eV": -9.6, "upper_mark_eV": -2.4}, "O 2p": {"electrons_per_atom": 4.5, "centre_eV": -3.52, "lower_mark_eV": -7.4, "upper_mark_eV": -0.9}, "N 2p": {"electrons_per_atom": 3.9, "centre_eV": -3.32, "lower_mark_eV": -9.9, "upper_mark_eV": -0.7}, "S 3p": {"electrons_per_atom": 1.6, "centre_eV": -6.89, "lower_mark_eV": -10.4, "upper_mark_eV": -3.8}, "Cl 3p": {"electrons_per_atom": 5.1, "centre_eV": -2.6, "lower_mark_eV": -6.0, "upper_mark_eV": -0.7}}, "shares_within_0.3_eV_of_the_valence_band_top_percent": {"C 2p": 62, "Cl 3p": 24, "O 2p": 7, "N 2p": 5, "the rest": 2}, "shares_within_0.3_eV_of_the_conduction_band_bottom_percent": {"C 2p": 71, "O 2p": 8, "N 2p": 5, "S 3p": 3, "H 1s": 3, "Cl 3p": 1, "the rest": 8}, "shares_of_the_highest_filled_state_percent": {"C 2p": 61, "Cl 3p": 33, "O 2p": 2, "N 2p": 2, "the rest": 2}, "shares_of_the_lowest_empty_state_percent": {"C 2p": 76, "O 2p": 5, "S 3p": 4, "N 2p": 2, "H 1s": 2, "Cl 3p": 2, "the rest": 10}}, "structure": {"cell": {"a": 7.84, "b": 8.537, "c": 11.649, "alpha": 92.28, "beta": 105.22, "gamma": 89.62}, "sites": [["C", "2i", 0.009, 0.2113, 0.4478], ["C", "2i", 0.0246, 0.0974, 0.3628], ["C", "2i", 0.1238, 0.9899, 0.6953], ["C", "2i", 0.1484, 0.7627, 0.5207], ["C", "2i", 0.203, 0.3742, 0.9069], ["C", "2i", 0.2107, 0.8644, 0.0399], ["C", "2i", 0.2274, 0.5926, 0.7976], ["C", "2i", 0.2618, 0.3417, 0.1286], ["C", "2i", 0.2829, 0.9613, 0.6666], ["C", "2i", 0.2965, 0.8504, 0.5787], ["C", "2i", 0.2991, 0.2793, 0.0127], ["C", "2i", 0.3069, 0.0161, 0.0653], ["C", "2i", 0.3442, 0.5247, 0.2876], ["H", "2i", 0.0906, 0.6257, 0.7888], ["H", "2i", 0.1502, 0.0768, 0.3426], ["H", "2i", 0.1152, 0.0808, 0.7611], ["H", "2i", 0.1239, 0.8589, 0.95], ["H", "2i", 0.1533, 0.6765, 0.451], ["H", "2i", 0.1285, 0.854, 0.1021], ["H", "2i", 0.2387, 0.5209, 0.7207], ["H", "2i", 0.2104, 0.5696, 0.2745], ["H", "2i", 0.3021, 0.766, 0.0541], ["H", "2i", 0.3127, 0.695, 0.8099], ["H", "2i", 0.3677, 0.4323, 0.3517], ["H", "2i", 0.4199, 0.8352, 0.5541], ["H", "2i", 0.4406, 0.285, 0.0208], ["H", "2i", 0.4408, 0.6185, 0.3138], ["O", "2i", 0.0649, 0.3347, 0.838], ["O", "2i", 0.1502, 0.2864, 0.1694], ["O", "2i", 0.2329, 0.1238, 0.9876], ["O", "2i", 0.293, 0.5034, 0.9033], ["O", "2i", 0.3665, 0.4613, 0.1753], ["O", "2i", 0.4092, 0.9215, 0.3311], ["O", "2i", 0.4175, 0.2104, 0.7942], ["N", "2i", 0.4433, 0.0559, 0.1501], ["S", "2i", 0.4725, 0.0671, 0.7445], ["Cl", "2i", 0.193, 0.3234, 0.5187]], "relaxed_in": "r²SCAN+rVV10", "starting_structure": "a measured one from the Crystallography Open Database"}, "ground_state": {"method": "r²SCAN+rVV10", "program": "our DFT code", "energy_above_hull_meV_per_atom": 280, "magnetic_order": "none"}, "notes_on_the_results": {"notes": ["What a shell has below the lowest energy that is counted, as in the 2s bands of N, O and F, is left out, so its count can be short. That limit may run through a band here, so the marks and centres of S 3p may depend on it.", "The remaining notes are on the crystal's structure and ground state.", "Its volume ends 6% smaller than in the measured structure from which it began. The calculation leaves out thermal and zero-point expansion."]}, "run_times": {"this_property": ["Our DFT code, r²SCAN+rVV10 single point with density of states (74 atoms, 36 k-points, 280-point k-mesh for the density of states): 5.8 min on 16 vCPUs (Intel Xeon)."]}}